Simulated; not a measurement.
{"formula": "Y7Ir2Te2", "space_group": "Imm2", "property": "orbital make-up of the electronic states", "method": {"name": "r²SCAN, with Löwdin's projections of the states", "program": "our DFT code", "known_error": "In our tests on 61 crystals, our DFT code and VASP agreed within 0.05 eV on a centre and 1 point on a share nine times in ten, but another choice of orbitals often changes a share by 10 to 60% of itself, and typically moves a centre by 0.1 eV, or by 0.3 for an early metal's d and 0.7 for a metal's p."}, "notes": ["Our DFT code projects the states on free atoms' orbitals, made orthogonal by Löwdin's method, and our own script averages over energy, so counts and shares are approximate.", "A shell's centre is the mean energy of the middle 80% of its filled states, over all its element's atoms, and its marks are the means around their 10% and 90% points. Its count includes its share of the bonds, so a formally empty shell has one too.", "Energies are from the Fermi level, and states are counted down to −12 eV, or −17 for Y 4d, Te 5s and Te 5p. A shell may have gaps between its marks, so its centre is a mean and needn't be a level. Weight in a distant band can pull a mark far out, and the centre too.", "Densities of states are of both spins, and are converged to about 5%, except beside narrow peaks and in dips. Those at the Fermi level are averaged over about 0.1 eV, so beside a steep edge they take in its tail.", "The rest of the states lies in shells that aren't named, such as most elements' outer s, or in no orbital, as between the atoms. Most metals' empty p shells aren't projected on, so their neighbours' counts and shares take in part of that weight.", "The d shell of Y is wide enough to take in part of the neighbours' states, so its weight in the filled states and at the Fermi level can be too high.", "These states are calculated without spin–orbit coupling, which would split Ir 5d and Te 5p."], "structure": {"cell": {"a": 3.969, "b": 15.741, "c": 9.519}, "sites": [["Y", "2a", 0, 0, 0], ["Y", "4d", 0, 0.1305, 0.4135], ["Y", "4d", 0, 0.3141, 0.6241], ["Y", "4d", 0, 0.3547, 0.2677], ["Ir", "4d", 0, 0.2392, 0.9247], ["Te", "2a", 0, 0, 0.6615], ["Te", "2b", 0, 0.5, 0.759]], "relaxed_in": "r²SCAN", "starting_structure": "a calculated one, made by putting other elements into a structure from the Materials Project or the Crystallography Open Database and relaxing it with the learned potential PET-OMat"}, "values": {"filled_shells": {"Y 4d": {"electrons_per_atom": 2.0, "centre_eV": -2.0, "lower_mark_eV": -4.7, "upper_mark_eV": -0.2}, "Ir 5d": {"electrons_per_atom": 8.1, "centre_eV": -2.63, "lower_mark_eV": -3.1, "upper_mark_eV": -2.0}, "Te 5s": {"electrons_per_atom": 1.6, "centre_eV": -12.29, "lower_mark_eV": -12.6, "upper_mark_eV": -11.1}, "Te 5p": {"electrons_per_atom": 4.5, "centre_eV": -4.0, "lower_mark_eV": -5.1, "upper_mark_eV": -2.2}}, "states_at_the_fermi_level_per_eV_per_atom": 0.6, "mean_states_per_eV_per_atom_in_ranges_from_the_fermi_level": {"−1.5 to 0 eV": 0.62, "−0.3 to 0 eV": 0.8, "0 to 0.3 eV": 0.7, "0 to 1.5 eV": 0.81}, "shares_at_the_fermi_level_percent": {"Y 4d": 76, "Ir 5d": 6, "Te 5p": 1, "the rest": 16}, "states_at_the_fermi_level_per_eV_per_atom_of_its_element": {"Y 4d": 0.72, "Ir 5d": 0.21, "Te 5s": 0.008, "Te 5p": 0.044}}, "ground_state": {"method": "r²SCAN", "program": "our DFT code", "energy_above_hull_meV_per_atom": 0, "magnetic_order": "none"}, "notes_on_the_results": {"notes": ["Within 1.5 eV of the Fermi level the density of states, per eV and atom and averaged over about 0.1 eV, is highest (1.07) at +1.30 eV. Within 1.5 eV of the Fermi level it is lowest (0.19) at the lower end of that range."]}, "run_times": {"this_property": ["Our DFT code, r²SCAN single point with density of states (11 atoms, 10×10×10 k-mesh, 18×18×18 k-mesh for the density of states): 4.5 min on 16 vCPUs (AMD EPYC)."]}}